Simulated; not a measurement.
{"property": "binding energies and charge levels of a defect pair", "host": "α-Al₂O₃", "formula": "Al2O3", "space_group": "R-3c", "defect": "C on a site of O next to Zr on a site of Al", "symbol": "C_O–Zr_Al", "method": "The defects' values and the gaps are calculated by DFT, and not measured. The main ones are the hybrid HSE06's, with PBE0's and r²SCAN's beside them where those were obtained. The program is the DFT code, a plane-wave PAW code, at 420 eV, with one mean-value k-point in each supercell. In every functional the cell is held at r²SCAN's lattice, and the host's sites and the distances between them are r²SCAN's. At each charge r²SCAN relaxed many starts in the small cell (sites, bonds made or broken, spins and random moves), and the best of those in the main cell. HSE06 then relaxed the best few at the charges that might be stable, with further starts where a carrier might settle on one atom. PBE0, whose gap is wider, relaxed HSE06's lowest states again. Charged cells have Kumagai and Oba's correction (Phys. Rev. B 89, 195205), by our own code, with the static permittivity. Band edges are the perfect crystal's in the same functional, a hybrid's from a coarse mesh plus r²SCAN's change to a fine one, and they aren't shifted to the measured gap. As a check of the size, r²SCAN's lowest structures were relaxed again in the large cell. There is no spin–orbit coupling, dispersion term or vibrational energy. Each run's spin is collinear and fixed. Open shells with no net spin were tried only on dangling bonds in a covalent crystal, or where some moments had turned over by themselves. Holes on separate anions were mostly tried only with parallel spins, so their net spin is undecided.", "known_error": "Against 60 measured levels of pairs, most of them in Si and none a deep one in an oxide, this method's HSE06 missed by 0.09 eV on average and by at most 0.42, so close levels or spins may be in the wrong order, and 14 of the 60 came out metastable or at or beyond a band's edge. Against 18 measured binding energies HSE06 missed by 0.21 eV on average and by at most 0.74, nearly always binding too strongly. Other functionals' values weren't checked against measurements. Levels in wide-gap oxides and nitrides are probably less sure, since they move with the share of exact exchange. The large cell moved about 95% of r²SCAN's levels and bindings by 0.09 eV or less, though it tends to move a layered host's further. Searching 61 defects again, with three times the random moves, found a lower state in HSE06 for 5 of them, by 0.2 to 0.5 eV, and at 7 of 183 stable charges.", "definitions": "The two parts are nearest neighbours of their kinds of site, except where an atom has left its site and joins them, and an interstitial lies beside its partner or on an atom beside it. A binding energy is the separate parts' energy less the pair's, so it's positive where they attract. At a fixed charge the parts share it in the cheapest way that their counted states allow, which may leave a hole (h⁺) or an electron (e⁻) to the crystal. At a given Fermi level each has its own stable charge, and electrons come and go at that level. A neutral defect is the lowest of its neutral state and its charged ones with their carriers given to the crystal, at the band's edge or self-trapped. Each charge has the lowest sites, shape and spin that were found for it, so a level may join states on unlike sites. Levels are thermodynamic. Stable charges, structures and unlabelled values are HSE06's. A level at or just beyond an edge is of a localised state, and may lie inside the real gap, above all where HSE06's is too narrow. Another functional's values are for the same charges, from its own valence band, and may lie outside its own gap. They're left out where no such state was obtained in it, or its lowest isn't counted. A state isn't counted if a carrier has over 30% of its weight spread on the far half of the atoms, so shallow, hydrogen-like levels are missing, and such a donor or acceptor shows as charged across the gap. Nor is one in which the host breaks down at an extreme charge, by joining its anions with more holes than the parts bring or by further atoms leaving their sites, though most that have a milder charge's shape do count, as do most pairs with v_O at +2. Such states weren't searched in full. A state's energy is its cell's less the perfect cell's, with its electrons exchanged at the valence band's top and no reservoir for its atoms. Its nearest atoms are in Å from its middle. An atom's moment is the spin in its share of the cell, which can be a neighbour's dangling bond's. A small v is a vacancy.", "notes_with_values_in_HSE06_unless_they_name_another_method": ["Some of these results are doubtful; see the notes after them."], "band_gap_eV": {"HSE06": 8.11, "PBE0": 8.86, "r2SCAN": 7.14}, "binding_energies": {"at_fixed_charge": [{"reaction": "C_O(+6) + Zr_Al(+1) → C_O–Zr_Al(+7)", "doubt": "Undecided, since in HSE06 it would move by +3.0 eV with the rearranged states that aren't counted.", "binding_eV": {"HSE06": -2.65, "PBE0": -2.66, "r2SCAN": -2.65, "r2SCAN_in_the_large_cell": -2.33}}, {"reaction": "C_O(+4) + Zr_Al(+1) → C_O–Zr_Al(+5)", "doubt": "Undecided, since in HSE06 it would move by +2.8 eV with the rearranged states that aren't counted.", "binding_eV": {"HSE06": -1.26, "PBE0": -1.25, "r2SCAN": -1.35, "r2SCAN_in_the_large_cell": -1.32}}, {"reaction": "C_O(+3) + Zr_Al(+1) → C_O–Zr_Al(+4)", "doubt": "Undecided, since in HSE06 it would move by +1.1 eV with the rearranged states that aren't counted.", "binding_eV": {"HSE06": -1.07, "PBE0": -1.07, "r2SCAN": -0.97, "r2SCAN_in_the_large_cell": -0.99}}, {"reaction": "C_O(+2) + Zr_Al(+1) → C_O–Zr_Al(+3)", "binding_eV": {"HSE06": -0.31, "PBE0": -0.31, "r2SCAN": -0.24, "r2SCAN_in_the_large_cell": -0.22}}, {"reaction": "C_O(+1) + Zr_Al(+1) → C_O–Zr_Al(+2)", "binding_eV": {"HSE06": 0.1, "PBE0": 0.09, "r2SCAN": 0.12, "r2SCAN_in_the_large_cell": 0.13}}, {"reaction": "C_O(0) + Zr_Al(+1) → C_O–Zr_Al(+1)", "binding_eV": {"HSE06": 0.42, "PBE0": 0.41, "r2SCAN": 0.25, "r2SCAN_in_the_large_cell": 0.27}}, {"reaction": "C_O(-1) + Zr_Al(+1) → C_O–Zr_Al(0)", "binding_eV": {"HSE06": 1.23, "PBE0": 1.22, "r2SCAN": 1.29, "r2SCAN_in_the_large_cell": 1.3}}, {"reaction": "C_O(-2) + Zr_Al(+1) → C_O–Zr_Al(-1)", "binding_eV": {"HSE06": 2.08, "PBE0": 2.07, "r2SCAN": 2.21, "r2SCAN_in_the_large_cell": 2.23}}, {"reaction": "C_O(-2) + Zr_Al(0) → C_O–Zr_Al(-2)", "binding_eV": {"HSE06": 0.76, "PBE0": 0.77, "r2SCAN": 0.77, "r2SCAN_in_the_large_cell": 0.81}}, {"reaction": "C_O(-2) + Zr_Al(-1) → C_O–Zr_Al(-3)", "binding_eV": {"HSE06": 0.09, "PBE0": 0.09, "r2SCAN": 0.13, "r2SCAN_in_the_large_cell": 0.17}}], "by_fermi_level_in_HSE06": [{"fermi_level": "the valence band's top", "reaction": "C_O(+6) + Zr_Al(+1) → C_O–Zr_Al(+7)", "doubt": "Undecided, since in HSE06 it would move by +3.0 eV with the rearranged states that aren't counted.", "binding_eV": {"HSE06": -2.65}}, {"fermi_level": "mid-gap", "reaction": "C_O(-1) + Zr_Al(+1) → C_O–Zr_Al(0)", "binding_eV": {"HSE06": 1.23}}, {"fermi_level": "the conduction band's bottom", "reaction": "C_O(-2) + Zr_Al(-1) → C_O–Zr_Al(-3)", "binding_eV": {"HSE06": 0.09}}], "between_neutral_defects_in_HSE06": {"binding_eV": {"HSE06": 3.62}, "with_their_carriers_in_the_crystal": []}}, "stable_charges_in_HSE06": [7, 5, 4, 3, 2, 1, 0, -1, -2, -3], "charge_transition_levels": [{"transition": "(+7/+5)", "above_valence_band_eV": {"HSE06": 0.42, "PBE0": 0.81, "r2SCAN": -0.56, "r2SCAN_in_the_large_cell": -0.4}, "below_conduction_band_in_HSE06_eV": 7.68}, {"transition": "(+5/+4)", "above_valence_band_eV": {"HSE06": 1.28, "PBE0": 1.67, "r2SCAN": 0.19, "r2SCAN_in_the_large_cell": 0.25}, "below_conduction_band_in_HSE06_eV": 6.82}, {"transition": "(+4/+3)", "above_valence_band_eV": {"HSE06": 1.55, "PBE0": 1.93, "r2SCAN": 0.8, "r2SCAN_in_the_large_cell": 0.75}, "below_conduction_band_in_HSE06_eV": 6.56}, {"transition": "(+3/+2)", "above_valence_band_eV": {"HSE06": 2.44, "PBE0": 2.83, "r2SCAN": 1.48, "r2SCAN_in_the_large_cell": 1.49}, "below_conduction_band_in_HSE06_eV": 5.66}, {"transition": "(+2/+1)", "above_valence_band_eV": {"HSE06": 2.48, "PBE0": 2.87, "r2SCAN": 1.75, "r2SCAN_in_the_large_cell": 1.74}, "below_conduction_band_in_HSE06_eV": 5.62}, {"transition": "(+1/0)", "above_valence_band_eV": {"HSE06": 2.94, "PBE0": 3.33, "r2SCAN": 1.99, "r2SCAN_in_the_large_cell": 2.0}, "below_conduction_band_in_HSE06_eV": 5.16}, {"transition": "(0/-1)", "above_valence_band_eV": {"HSE06": 4.54, "PBE0": 4.93, "r2SCAN": 3.84, "r2SCAN_in_the_large_cell": 3.84}, "below_conduction_band_in_HSE06_eV": 3.57}, {"transition": "(-1/-2)", "above_valence_band_eV": {"HSE06": 7.45, "PBE0": 7.83, "r2SCAN": 6.85, "r2SCAN_in_the_large_cell": 6.83}, "below_conduction_band_in_HSE06_eV": 0.65}, {"transition": "(-2/-3)", "above_valence_band_eV": {"HSE06": 8.04, "PBE0": 8.44, "r2SCAN": 7.21, "r2SCAN_in_the_large_cell": 7.2}, "below_conduction_band_in_HSE06_eV": 0.06}], "levels_of_metastable_charges_between": [{"transition": "(+7/+6)", "above_valence_band_eV": {"HSE06": 1.06, "r2SCAN": 0.01}, "below_conduction_band_in_HSE06_eV": 7.04}], "parts_alone": {"C_O": {"stable_charges_in_HSE06": [6, 4, 3, 2, 0, -1, -2], "charge_transition_levels": [{"transition": "(+6/+4)", "above_valence_band_eV": {"HSE06": 1.12, "PBE0": 1.51, "r2SCAN": 0.09, "r2SCAN_in_the_large_cell": 0.1}, "below_conduction_band_in_HSE06_eV": 6.98}, {"transition": "(+4/+3)", "above_valence_band_eV": {"HSE06": 1.47, "PBE0": 1.85, "r2SCAN": 0.57, "r2SCAN_in_the_large_cell": 0.58}, "below_conduction_band_in_HSE06_eV": 6.64}, {"transition": "(+3/+2)", "above_valence_band_eV": {"HSE06": 2.31, "PBE0": 2.7, "r2SCAN": 1.52, "r2SCAN_in_the_large_cell": 1.52}, "below_conduction_band_in_HSE06_eV": 5.8}, {"transition": "(+2/0)", "above_valence_band_eV": {"HSE06": 2.83, "PBE0": 3.21, "r2SCAN": 1.86, "r2SCAN_in_the_large_cell": 1.86}, "below_conduction_band_in_HSE06_eV": 5.28}, {"transition": "(0/-1)", "above_valence_band_eV": {"HSE06": 3.75, "PBE0": 4.14, "r2SCAN": 3.03, "r2SCAN_in_the_large_cell": 3.03}, "below_conduction_band_in_HSE06_eV": 4.35}, {"transition": "(-1/-2)", "above_valence_band_eV": {"HSE06": 5.39, "PBE0": 5.78, "r2SCAN": 4.77, "r2SCAN_in_the_large_cell": 4.76}, "below_conduction_band_in_HSE06_eV": 2.72}], "levels_of_metastable_charges_between": [{"transition": "(+6/+5)", "above_valence_band_eV": {"HSE06": 1.87, "r2SCAN": 0.78}, "below_conduction_band_in_HSE06_eV": 6.23}, {"transition": "(+5/+4)", "above_valence_band_eV": {"HSE06": 0.38, "r2SCAN": -0.59}, "below_conduction_band_in_HSE06_eV": 7.73}, {"transition": "(+2/+1)", "above_valence_band_eV": {"HSE06": 2.85, "PBE0": 3.23, "r2SCAN": 1.84, "r2SCAN_in_the_large_cell": 1.85}, "below_conduction_band_in_HSE06_eV": 5.26}, {"transition": "(+1/0)", "above_valence_band_eV": {"HSE06": 2.81, "PBE0": 3.19, "r2SCAN": 1.87, "r2SCAN_in_the_large_cell": 1.87}, "below_conduction_band_in_HSE06_eV": 5.3}]}, "Zr_Al": {"stable_charges_in_HSE06": [1, 0, -1], "charge_transition_levels": [{"transition": "(+1/0)", "above_valence_band_eV": {"HSE06": 6.14, "PBE0": 6.52, "r2SCAN": 5.41, "r2SCAN_in_the_large_cell": 5.41}, "below_conduction_band_in_HSE06_eV": 1.97}, {"transition": "(0/-1)", "above_valence_band_eV": {"HSE06": 7.37, "PBE0": 7.77, "r2SCAN": 6.57, "r2SCAN_in_the_large_cell": 6.56}, "below_conduction_band_in_HSE06_eV": 0.73}]}}, "states": [{"method": "HSE06", "charge": 7, "stable_for_fermi_levels_eV": [0.0, 0.42], "net_spin_μB": 0, "structure": "One Zr lies on a 6-fold site of Al, with 6 O at 1.93 to 2.20 Å. One C lies between the sites, with 3 O at 1.25 to 1.28 Å. A 4-fold site of O is empty, 4.39 Å from the Zr and 2.06 Å from the C. Those two atoms are 3.13 Å apart. Of the host's other atoms, these have drawn together: Al–Al from 3.22 to 2.69 Å and Al–Al from 3.50 to 2.90 Å. Of the host's other atoms, these have drawn apart: O–Al from 1.97 to 2.69 Å, Al–O from 1.97 to 2.66 Å and O–Al from 1.97 to 2.76 Å.", "energy_eV": {"HSE06": -3336.669}, "of_which_Kumagai_Oba_correction_eV": 9.03, "nearest_atoms": ["Zr 2.40 0.39 -0.28", "C -0.72 0.63 -0.24", "O -0.85 0.05 -1.35", "O 0.33 0.52 0.46", "O -1.69 1.27 0.28", "O 2.98 2.01 0.60", "O 3.12 -1.22 0.54", "O 3.74 0.31 -1.74", "O 1.45 1.67 -1.68", "O 1.60 -0.93 -1.77", "Al -2.80 -2.61 1.51", "Al -0.16 -1.16 2.20", "O 0.34 -2.07 0.55", "Al -3.17 0.52 -0.55", "Al -0.08 1.92 1.68", "Al 0.17 -1.61 -1.17"], "next_state_found": {"method": "HSE06", "higher_by_eV": {"HSE06": 0.11}, "net_spin_μB": 0, "structure": "One C lies between the sites, with 3 O at 1.24 to 1.28 Å and 1 Zr at 2.81 Å. One Zr lies between the sites, with 8 O at 1.91 to 2.75 Å and 1 C at 2.81 Å. A 4-fold site of O is empty, 2.20 Å from the C and 3.02 Å from the Zr. A 6-fold site of Al is empty, 1.99 Å from the C and 1.25 Å from the Zr. The two empty sites are 1.97 Å apart. Those two atoms are 2.81 Å apart. Of the host's other atoms, these have drawn apart: O–Al from 1.97 to 2.63 Å."}}, {"method": "HSE06", "charge": 6, "stable_for_fermi_levels_eV": null, "net_spin_μB": 1, "structure": "One C lies between the sites, with 3 O at 1.32 to 1.36 Å, 1 Al at 2.24 Å and 1 Zr at 2.61 Å. One Zr lies between the sites, with 8 O at 1.91 to 2.81 Å and 1 C at 2.61 Å. A 4-fold site of O is empty, 1.91 Å from the C and 2.93 Å from the Zr. A 6-fold site of Al is empty, 1.82 Å from the C and 1.17 Å from the Zr. The two empty sites are 1.97 Å apart. Those two atoms are 2.61 Å apart. Its largest moments, in μB, are 0.52 on C, 0.13 on O, 0.12 on O and 0.10 on O.", "energy_eV": {"HSE06": -3335.605}, "of_which_Kumagai_Oba_correction_eV": 6.539}, {"method": "HSE06", "charge": 5, "stable_for_fermi_levels_eV": [0.42, 1.28], "net_spin_μB": 0, "structure": "One C lies between the sites, with 3 O at 1.41 to 1.46 Å, 3 Al at 2.15 to 2.24 Å and 1 Zr at 2.77 Å. One Zr lies on a 6-fold site of Al, with 5 O at 1.94 to 2.17 Å and 1 C at 2.77 Å. A 4-fold site of O is empty, 1.38 Å from the C and 1.67 Å from the Zr. Those two atoms are 2.77 Å apart. Of the host's other atoms, these have drawn apart: O–Al from 1.97 to 2.56 Å and Al–O from 1.86 to 2.62 Å.", "energy_eV": {"HSE06": -3335.821}, "of_which_Kumagai_Oba_correction_eV": 4.759, "nearest_atoms": ["C -0.82 1.06 -0.14", "Zr 0.73 -1.24 -0.24", "O -2.15 1.36 0.23", "O -0.73 1.24 -1.54", "O -0.10 2.26 0.25", "O -0.16 -2.85 0.40", "O 2.59 -1.42 0.39", "O -0.69 -1.37 -1.80", "Al -1.73 -0.06 1.44", "O 1.57 -0.04 -1.82", "Al 0.87 1.53 1.88", "O 1.55 -2.56 -1.75", "Al -1.70 3.08 -0.56", "Al 1.12 1.53 -1.17", "O 2.15 1.37 0.36", "O 1.64 0.01 2.40", "O -0.83 1.29 2.54"], "next_state_found": {"method": "HSE06", "higher_by_eV": {"HSE06": 0.19}, "net_spin_μB": 0, "structure": "One C lies between the sites, with 2 O at 1.30 to 1.31 Å and 1 Al at 2.18 Å. One Zr lies 0.34 Å from a 6-fold site of Al, with 5 O at 1.90 to 2.18 Å. A 4-fold site of O is empty, 1.43 Å from the C and 2.26 Å from the Zr. Those two atoms are 3.61 Å apart. Of the host's other atoms, these have drawn apart: Al–O from 1.97 to 2.76 Å."}}, {"method": "HSE06", "charge": 4, "stable_for_fermi_levels_eV": [1.28, 1.55], "net_spin_μB": 1, "structure": "One C lies between the sites, with 2 O at 1.38 to 1.40 Å, 1 Al at 2.22 Å and 1 Zr at 2.24 Å. One Zr lies 0.38 Å from a 6-fold site of Al, with 6 O at 1.91 to 2.72 Å and 1 C at 2.24 Å. A 4-fold site of O is empty, 1.33 Å from the C and 1.80 Å from the Zr. Those two atoms are 2.24 Å apart. Of the host's other atoms, these have drawn apart: O–Al from 1.97 to 2.62 Å. Its largest moments, in μB, are 0.57 on C.", "energy_eV": {"HSE06": -3334.537}, "of_which_Kumagai_Oba_correction_eV": 3.195, "nearest_atoms": ["C 0.82 -0.42 0.54", "Zr -0.84 0.96 -0.02", "O 0.90 -1.53 1.35", "O 0.92 0.69 1.38", "O -2.69 1.04 -0.51", "O 0.33 2.46 -0.53", "Al 1.89 -0.39 -1.41", "O -1.43 2.15 1.62", "Al -0.71 -1.93 -1.94", "Al -0.92 -1.92 0.87", "O -1.47 -0.35 1.67", "O -1.44 -0.33 -2.34", "Al 1.82 -0.43 2.70", "O 0.00 -2.95 -0.50", "O -2.14 -1.76 -0.48", "O 2.51 1.13 -0.56", "O 2.65 -1.83 -0.54", "O 0.96 -1.66 -2.61"], "next_state_found": {"method": "HSE06", "higher_by_eV": {"HSE06": 0.03}, "net_spin_μB": 1, "structure": "One C lies between the sites, with 2 O at 1.40 to 1.42 Å and 2 Al at 2.19 to 2.20 Å. One Zr lies on a 6-fold site of Al, with 5 O at 1.90 to 2.17 Å. A 4-fold site of O is empty, 1.22 Å from the C and 2.20 Å from the Zr. Those two atoms are 3.31 Å apart. Of the host's other atoms, these have drawn apart: Al–O from 1.97 to 2.71 Å. Its largest moments, in μB, are 0.60 on C."}}, {"method": "HSE06", "charge": 3, "stable_for_fermi_levels_eV": [1.55, 2.44], "net_spin_μB": 0, "structure": "One C lies between the sites, with 2 O at 1.49 Å, 2 Al at 1.97 to 2.00 Å and 1 Zr at 2.39 Å. One Zr lies 0.33 Å from a 6-fold site of Al, with 5 O at 1.97 to 2.27 Å and 1 C at 2.39 Å. A 4-fold site of O is empty, 1.32 Å from the C and 1.54 Å from the Zr. Those two atoms are 2.39 Å apart. Of the host's other atoms, these have drawn apart: O–Al from 1.97 to 2.62 Å.", "energy_eV": {"HSE06": -3332.992}, "of_which_Kumagai_Oba_correction_eV": 1.952, "nearest_atoms": ["C -0.87 -0.78 0.12", "Zr 1.13 0.41 -0.39", "O -2.35 -0.88 0.28", "O -0.28 -2.13 0.31", "Al -0.98 -0.84 2.09", "O 2.33 -1.00 0.31", "Al -1.02 -0.88 -1.87", "O 2.16 2.02 0.28", "O 0.61 1.76 -1.91", "O 0.72 -0.83 -2.07", "Al -1.12 2.05 1.28", "O 2.83 0.46 -1.89", "O 0.46 1.78 2.32"], "next_state_found": {"method": "HSE06", "higher_by_eV": {"HSE06": 0.13}, "net_spin_μB": 0, "structure": "One C lies between the sites, with 2 O at 1.45 to 1.52 Å, 2 Al at 2.07 to 2.18 Å and 1 Zr at 2.14 Å. One Zr lies 0.33 Å from a 6-fold site of Al, with 6 O at 1.93 to 2.78 Å and 1 C at 2.14 Å. A 4-fold site of O is empty, 1.16 Å from the C and 1.76 Å from the Zr. Those two atoms are 2.14 Å apart. Of the host's other atoms, these have drawn apart: O–Al from 1.97 to 2.57 Å."}}, {"method": "HSE06", "charge": 2, "stable_for_fermi_levels_eV": [2.44, 2.48], "net_spin_μB": 1, "structure": "One C lies 0.60 Å from a 4-fold site of O, with 1 O at 1.50 Å, 3 Al at 2.00 to 2.15 Å and 1 Zr at 2.35 Å. One Zr lies on a 6-fold site of Al, with 5 O at 1.97 to 2.20 Å and 1 C at 2.35 Å. Those two atoms are 2.35 Å apart. Of the host's other atoms, these have drawn apart: Al–O from 1.97 to 2.81 Å. Its largest moments, in μB, are 0.65 on C.", "energy_eV": {"HSE06": -3330.551}, "of_which_Kumagai_Oba_correction_eV": 0.954, "nearest_atoms": ["C -0.51 0.54 0.91", "Zr 0.51 -0.54 -0.91", "O -0.93 -0.24 2.12", "O -1.26 -0.48 -1.77", "O 1.39 -2.13 -1.71", "O 1.58 0.96 -1.67", "Al -2.01 0.85 -0.38", "Al 0.91 -0.51 1.91", "O -0.10 -1.93 0.51", "Al 0.65 2.27 1.42", "O 2.16 -0.54 0.55", "O -0.83 2.27 2.69"], "next_state_found": {"method": "HSE06", "higher_by_eV": {"HSE06": 0.02}, "net_spin_μB": 1, "structure": "One C lies 0.76 Å from a 4-fold site of O, with 1 O at 1.45 Å, 2 Al at 1.98 to 1.99 Å and 1 Zr at 2.12 Å. One Zr lies on a 6-fold site of Al, with 5 O at 1.98 to 2.18 Å and 1 C at 2.12 Å. Those two atoms are 2.12 Å apart. Of the host's other atoms, these have drawn apart: O–Al from 1.97 to 2.68 Å. Its largest moments, in μB, are 0.64 on C and 0.10 on Zr."}}, {"method": "HSE06", "charge": 1, "stable_for_fermi_levels_eV": [2.48, 2.94], "net_spin_μB": 0, "structure": "One C lies 0.47 Å from a 4-fold site of O, with 1 O at 1.64 Å, 3 Al at 1.97 to 2.03 Å and 1 Zr at 2.16 Å. One Zr lies on a 6-fold site of Al, with 5 O at 1.98 to 2.21 Å and 1 C at 2.16 Å. Those two atoms are 2.16 Å apart. Of the host's other atoms, these have drawn apart: Al–O from 1.97 to 2.76 Å.", "energy_eV": {"HSE06": -3328.07}, "of_which_Kumagai_Oba_correction_eV": 0.301, "nearest_atoms": ["C -0.44 0.52 0.84", "Zr 0.44 -0.52 -0.84", "O -0.97 -0.28 2.16", "Al 0.85 -0.54 1.88", "Al -2.01 0.85 -0.33", "O -1.29 -0.51 -1.78", "O 1.56 0.94 -1.67", "Al 0.54 2.20 1.41", "O 1.34 -2.18 -1.68", "O -0.13 -2.02 0.52", "O 2.16 -0.58 0.55"], "next_state_found": {"method": "HSE06", "higher_by_eV": {"HSE06": 0.16}, "net_spin_μB": 2, "structure": "One C lies on a 4-fold site of O, with 3 Al at 1.95 to 2.13 Å and 1 Zr at 2.22 Å. One Zr lies on a 6-fold site of Al, with 5 O at 1.97 to 2.19 Å and 1 C at 2.22 Å. Those two atoms are 2.22 Å apart. Its largest moments, in μB, are 1.41 on C and 0.10 on Zr."}}, {"method": "HSE06", "charge": 0, "stable_for_fermi_levels_eV": [2.94, 4.54], "net_spin_μB": 1, "structure": "One C lies on a 4-fold site of O, with 3 Al at 1.92 to 2.01 Å and 1 Zr at 2.04 Å. One Zr lies on a 6-fold site of Al, with 5 O at 2.00 to 2.18 Å and 1 C at 2.04 Å. Those two atoms are 2.04 Å apart. Its largest moments, in μB, are 0.72 on C.", "energy_eV": {"HSE06": -3325.126}, "of_which_Kumagai_Oba_correction_eV": 0, "nearest_atoms": ["C -0.34 -0.63 0.73", "Zr 0.34 0.63 -0.73", "Al -2.11 -0.65 1.48", "Al 0.37 -2.16 -0.24", "O 1.20 -0.91 -1.67", "Al 0.28 0.77 2.02", "O -1.47 0.86 -1.59", "O 1.35 2.24 -1.57", "O 1.94 0.84 0.66", "O -0.46 2.10 0.67"], "next_state_found": {"method": "HSE06", "higher_by_eV": {"HSE06": 0.31}, "net_spin_μB": 1, "structure": "One C lies on a 4-fold site of O, with 3 Al at 1.89 to 1.98 Å, 1 Zr at 1.95 Å and 1 O at 2.43 Å. One Zr lies on a 6-fold site of Al, with 1 C at 1.95 Å and 5 O at 2.02 to 2.19 Å. Those two atoms are 1.95 Å apart. Its largest moments, in μB, are 0.69 on C and 0.11 on Zr."}}, {"method": "HSE06", "charge": -1, "stable_for_fermi_levels_eV": [4.54, 7.45], "net_spin_μB": 0, "structure": "One C lies on a 4-fold site of O, with 3 Al at 1.86 to 1.95 Å and 1 Zr at 1.96 Å. One Zr lies on a 6-fold site of Al, with 1 C at 1.96 Å and 5 O at 2.00 to 2.21 Å. Those two atoms are 1.96 Å apart.", "energy_eV": {"HSE06": -3320.587}, "of_which_Kumagai_Oba_correction_eV": 0.032, "nearest_atoms": ["C -0.34 -0.58 0.71", "Zr 0.34 0.58 -0.71", "Al -2.04 -0.65 1.48", "Al 0.37 -2.12 -0.13", "Al 0.29 0.70 2.02", "O 1.24 -0.94 -1.65", "O -1.48 0.88 -1.60", "O 1.98 0.83 0.69", "O 1.39 2.29 -1.54", "O -0.44 2.12 0.68"], "next_state_found": {"method": "HSE06", "higher_by_eV": {"HSE06": 0.21}, "net_spin_μB": 0, "structure": "One C lies on a 4-fold site of O, with 3 Al at 1.85 to 1.93 Å and 1 Zr at 1.89 Å. One Zr lies on a 6-fold site of Al, with 1 C at 1.89 Å and 5 O at 2.03 to 2.29 Å. Those two atoms are 1.89 Å apart."}}, {"method": "HSE06", "charge": -2, "stable_for_fermi_levels_eV": [7.45, 8.04], "net_spin_μB": 1, "structure": "One Al lies between the sites, with 3 O at 1.78 to 1.81 Å and 1 C at 1.94 Å. One C lies on a 4-fold site of O, with 5 Al at 1.88 to 1.99 Å. One Zr lies on a 6-fold site of Al, with 6 O at 1.91 to 2.28 Å. A 6-fold site of Al is empty, 1.48 Å from the Al, 3.28 Å from the C and 2.55 Å from the Zr. Its largest moments, in μB, are 0.70 on Zr.", "energy_eV": {"HSE06": -3313.132}, "of_which_Kumagai_Oba_correction_eV": 0.374, "nearest_atoms": ["Al -0.11 -0.43 0.52", "C 0.47 -1.61 1.95", "Zr -0.16 2.26 -1.51", "O -1.22 -1.66 -0.12", "O 1.54 -0.25 -0.14", "O -0.95 1.14 0.16", "Al -0.20 -0.24 3.06", "Al 2.24 -1.60 1.26", "O 0.73 0.87 -2.47", "Al -0.15 -3.02 0.74", "Al -0.22 -2.89 3.31", "O -1.72 -0.18 -2.38", "O -2.07 2.66 -2.32", "O 0.80 4.01 -2.31", "O 0.57 -1.62 -2.41", "O 1.35 2.58 0.02", "O -0.98 3.78 -0.03", "O 0.73 1.20 2.10", "O -1.94 -0.13 2.11", "Al -0.19 -0.31 -3.48"], "next_state_found": {"method": "HSE06", "higher_by_eV": {"HSE06": 0.1}, "net_spin_μB": 1, "structure": "One Al lies between the sites, with 3 O at 1.77 to 1.83 Å and 1 C at 2.01 Å. One C lies 0.35 Å from a 4-fold site of O, with 5 Al at 1.90 to 2.05 Å and 1 Zr at 2.69 Å. One Zr lies on a 6-fold site of Al, with 6 O at 2.00 to 2.23 Å and 1 C at 2.69 Å. A 6-fold site of Al is empty, 1.21 Å from the Al, 3.14 Å from the C and 3.45 Å from the Zr. Its largest moments, in μB, are 0.61 on Zr."}}, {"method": "HSE06", "charge": -3, "stable_for_fermi_levels_eV": [8.04, 8.11], "net_spin_μB": 0, "structure": "One Al lies between the sites, with 3 O at 1.82 to 1.90 Å and 1 C at 2.11 Å. One C lies 0.33 Å from a 4-fold site of O, with 5 Al at 1.90 to 2.11 Å and 1 Zr at 2.62 Å. One Zr lies 0.31 Å from a 6-fold site of Al, with 6 O at 2.05 to 2.26 Å, 1 Al at 2.55 Å and 1 C at 2.62 Å. A 6-fold site of Al is empty, 1.17 Å from the Al, 3.17 Å from the C and 3.34 Å from the Zr.", "energy_eV": {"HSE06": -3305.091}, "of_which_Kumagai_Oba_correction_eV": 1.056, "nearest_atoms": ["Al 0.34 0.53 -0.40", "C 0.90 -0.65 1.26", "Zr -1.66 -0.62 0.69", "O 2.12 0.69 -0.76", "O -0.40 -1.00 -1.08", "Al 0.40 0.80 2.38", "O -0.27 2.31 -0.65", "Al 2.74 -0.62 0.64", "Al 0.54 -2.16 0.07", "Al 0.40 -1.96 2.70", "O -0.98 -2.38 1.49", "O -1.31 1.12 1.76", "O -1.12 0.72 -2.98", "O 1.18 2.07 -2.99", "O 1.24 -0.60 -3.05", "O -3.74 -0.72 1.49", "O -2.71 0.68 -0.78", "O -2.74 -1.94 -0.80", "Al 0.42 0.73 -4.02"], "next_state_found": {"method": "HSE06", "higher_by_eV": {"HSE06": 0.05}, "net_spin_μB": 2, "structure": "One Al lies between the sites, with 3 O at 1.78 to 1.86 Å and 1 C at 2.02 Å. One C lies 0.33 Å from a 4-fold site of O, with 5 Al at 1.89 to 2.03 Å and 1 Zr at 2.70 Å. One Zr lies on a 6-fold site of Al, with 6 O at 2.09 to 2.26 Å, 1 Al at 2.68 Å and 1 C at 2.70 Å. A 6-fold site of Al is empty, 1.22 Å from the Al, 3.16 Å from the C and 3.40 Å from the Zr. Its largest moments, in μB, are 1.16 on Zr, 0.14 on Al, 0.12 on O and 0.10 on O."}}], "search": {"charges_tried": [-5, -4, -3, -2, -1, 0, 1, 2, 3, 4, 5, 6, 7, 8], "r2SCAN_relaxations_in_the_small_cell": 811, "r2SCAN_relaxations_in_the_main_cell": 94, "HSE06_relaxations": 49}, "host_crystal": {"lattice": "relaxed in r²SCAN", "primitive_cell_Å": ["-4.7587 0.0000 0.0000", "2.3794 -4.1212 0.0000", "-2.3794 1.3737 4.3315"], "atoms_Å": ["Al -4.7587 0.0000 1.9243", "Al 0.0000 -2.7474 2.4072", "Al -2.3794 -1.3737 0.2415", "Al -2.3794 -1.3737 4.0901", "O -3.3008 0.0000 3.2487", "O -1.4579 -2.7474 1.0829", "O -3.1083 -2.8586 3.2487", "O -1.6504 0.1112 1.0829", "O -0.7289 -1.2626 3.2487", "O -4.0298 -1.4849 1.0829"], "static_permittivity_in_r2SCAN_xx_yy_zz": [9.3, 9.3, 11.3], "supercells": {"small": {"atoms": 80, "nearest_image_Å": 9.5}, "main": {"atoms": 190, "nearest_image_Å": 12.7, "matrix": [[-2, -3, -1], [0, 2, -1], [3, 0, -1]], "k_point": [0.23, -0.23, -0.25]}, "large": {"atoms": 380, "nearest_image_Å": 16.1}}}, "notes_on_the_results": {"notes_with_values_in_HSE06_unless_they_name_another_method": ["C_O–Zr_Al(+7) has rearranged so that its parts' sites are 4.16 Å apart, against 1.86 Å for the nearest such sites, so its binding and levels aren't those of a plain pair on nearest sites. One on neighbouring sites was 0.11 eV higher.", "C_O–Zr_Al(+7) moves, in r²SCAN, by -0.37 eV in the large cell, so its energy isn't converged with the size.", "C_O–Zr_Al(+7) has a charge correction of 9.0 eV, so its energy is less sure.", "C_O–Zr_Al(+7) fits a point charge poorly, so its correction may be off by 0.5 eV, by a rough estimate.", "C_O–Zr_Al(+5) has a charge correction of 4.8 eV, so its energy is less sure.", "C_O–Zr_Al(+5) fits a point charge poorly, so its correction may be off by 0.2 eV, by a rough estimate.", "C_O–Zr_Al(+4) has a charge correction of 3.2 eV, so its energy is less sure.", "C_O–Zr_Al(+4) fits a point charge poorly, so its correction may be off by 0.2 eV, by a rough estimate.", "C_O–Zr_Al(-2) was, in r²SCAN, 0.23 eV lower with its parts further apart, which isn't counted.", "C_O–Zr_Al(-2) has rearranged so that its parts' sites are 5.53 Å apart, against 1.86 Å for the nearest such sites, so its binding and levels aren't those of a plain pair on nearest sites. One on neighbouring sites was 0.13 eV higher.", "C_O–Zr_Al(-2) has more of the host's atoms off their sites than at -1, so its further carriers may be held by the rearranged host as much as by the defect.", "C_O–Zr_Al(-3) has rearranged so that its parts' sites are 3.22 Å apart, against 1.86 Å for the nearest such sites, so its binding and levels aren't those of a plain pair on nearest sites.", "C_O–Zr_Al(-3) has another spin within 0.1 eV, so its spin is undecided.", "C_O–Zr_Al(-3) has more of the host's atoms off their sites than at -1, so its further carriers may be held by the rearranged host as much as by the defect.", "C_O–Zr_Al(+4) has a state in which atoms of the host have joined or left their sites, which isn't counted, whether the host or a guest holds the further holes. It would lie under the less positive charges for a Fermi level below 2.51 eV. The state that is given lies 1.06 eV above it.", "C_O–Zr_Al(+5) has a state in which atoms of the host have joined or left their sites, which isn't counted, whether the host or a guest holds the further holes. It would lie under the less positive charges for a Fermi level below 2.65 eV. The state that is given lies 2.84 eV above it.", "C_O–Zr_Al(+7) has a state in which atoms of the host have joined or left their sites, which isn't counted, whether the host or a guest holds the further holes. It would lie under the less positive charges for a Fermi level below 1.67 eV. The state that is given lies 2.98 eV above it.", "C_O(+6) has a charge correction of 5.9 eV, so its energy is less sure.", "C_O(+6) fits a point charge poorly, so its correction may be off by 0.3 eV, by a rough estimate.", "C_O(+4) has a charge correction of 2.7 eV, so its energy is less sure.", "C_O(+5) has a state in which atoms of the host have joined or left their sites, which isn't counted, whether the host or a guest holds the further holes. It would lie under the less positive charges for a Fermi level below 1.64 eV.", "Zr_Al(-3) has a state in which atoms of the host have left their sites to take the further electrons, which isn't counted. It would lie under the more positive charges for a Fermi level above 8.06 eV.", "Zr_Al(-2) has a state in which atoms of the host have left their sites to take the further electrons, which isn't counted. It would lie under the more positive charges for a Fermi level above 8.03 eV."]}, "run_times": ["search of many r²SCAN relaxations, four at a time, in the small cell, 18 runs (80 atoms): 520 to 1,538 s each on 16 vCPUs (AMD EPYC, Intel Xeon).", "r²SCAN relaxation, in the main cell, 101 runs: 32 to 347 s each on 8 vCPUs (AMD EPYC, Intel Xeon).", "HSE06 band edges, in the primitive cell (10 atoms): 9 s on 32 vCPUs (AMD EPYC).", "r²SCAN band edges, in the primitive cell, 2 runs (10 atoms): 8 to 29 s each on 32 vCPUs (AMD EPYC).", "HSE06 relaxation, in the main cell, 50 runs: 5 to 18 s each on one H100.", "r²SCAN relaxation, in the large cell: 32 s on 32 vCPUs (AMD EPYC).", "r²SCAN relaxation, in the large cell, 10 runs: 6 to 9 s each on one H100.", "PBE0 relaxation, in the main cell, 11 runs: 5 to 11 s each on one H100.", "PBE0 band edges, in the primitive cell (10 atoms): 10 s on 32 vCPUs (AMD EPYC)."]}